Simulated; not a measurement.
{"formula": "MnNiP2", "space_group": "Pmn2_1", "property": "relaxed structure and formation energy", "method": {"name": "r²SCAN", "program": "dft", "known_error": "On magnetic metals in our tests, it missed measured formation enthalpies by 0.08 eV per atom and volumes by 2% on average. Its competing phases and elements may have used any of our builds. Put on one zero, their energies agreed within 0.13 meV per atom in nine of ten, but about one magnetic run in fifty ended in another state."}, "notes": ["A learned potential took the relaxation's first steps, and DFT finished it. No distortion of lower symmetry was looked for, except any that an order of spins or orbitals brings, so the crystal may be unstable against one.", "The hull is built from a list of measured and predicted phases of these elements, in the same method. Most of those were relaxed by a learned potential and then loosely by DFT, which in a few left the potential's cell as it was.", "In our tests the cohesive energies of 22 transition metals missed by 0.4 eV per atom on average, and a compound carries its elements' errors in proportion.", "The states at the Fermi level are averaged over about 0.1 eV.", "A label such as P1 counts that element's sites, in the structure's order.", "r²SCAN can give a metal moments that are too large, or that the real one lacks, and can choose the wrong order."], "structure": {"cell": {"a": 3.27, "b": 5.165, "c": 5.796}, "sites": [["Mn", "2a", 0, 0.2445, 0], ["Ni", "2a", 0, 0.7439, 0.0943], ["P", "2a", 0, 0.0519, 0.3728], ["P", "2a", 0, 0.5496, 0.7196]], "relaxed_in": "r²SCAN", "before_relaxation": {"source": "a calculated one from the Open Quantum Materials Database", "space_group": "Pmn2_1", "cell": {"a": 3.156, "b": 5.166, "c": 5.756}, "sites": [["Mn", "2a", 0, 0.2484, 0], ["Ni", "2a", 0, 0.7442, 0.1062], ["P", "2a", 0, 0.0545, 0.3751], ["P", "2a", 0, 0.5605, 0.7292]]}}, "values": {"formation_energy_eV_per_atom": -0.493, "energy_above_hull_meV_per_atom": 50, "cohesive_energy_eV_per_atom": 4.16, "band_gap_eV": 0.0, "states_at_fermi_level_per_eV_per_atom": 0.47, "unenhanced_sommerfeld_coefficient_mJ_per_K2_per_mol_of_atoms": 1.12, "density_g_per_cm3": 5.96, "volume_Å3_per_atom": 12.24, "magnetic_order": "antiferromagnetic", "kind_of_order_is_decided_in_this_method": true, "net_moment_μB_per_formula_unit": 0.0, "dimensions_of_bonding": 3, "is_polar": true, "nearest_neighbours_Å": {"Mn–P": 2.26, "Ni–P": 2.27}, "neighbours": {"Mn": "6 P at 2.26 to 2.38 Å and 4 Ni (2 at 2.64 and 2 at 2.86 Å) [MnP₆ octahedron, angles 72 to 103°]", "Ni": "6 P at 2.27 to 2.39 Å and 4 Mn (2 at 2.64 and 2 at 2.86 Å) [NiP₆ octahedron, angles 72 to 103°]", "P1": "3 Ni (1 at 2.27 and 2 at 2.33 Å) and 3 Mn (2 at 2.36 and 1 at 2.38 Å)", "P2": "3 Mn (1 at 2.26 and 2 at 2.33 Å) and 3 Ni (2 at 2.35 and 1 at 2.39 Å)"}, "shortest_distances_of_other_pairs_Å": {"Mn–Mn": 3.27, "Ni–Ni": 3.27}, "lowest_mixture_of_other_formulas": [{"formula": "MnNiP", "space_group": "Pnma", "share_of_atoms": 0.375, "formation_energy_eV_per_atom": -0.64, "structure_is_from": "the Materials Project"}, {"formula": "NiP2", "space_group": "Pnnm", "share_of_atoms": 0.375, "formation_energy_eV_per_atom": -0.436, "structure_is_by_analogy": true}, {"formula": "MnP", "space_group": "Pnma", "share_of_atoms": 0.25, "formation_energy_eV_per_atom": -0.558, "structure_is_from": "the Materials Project"}], "energy_above_that_mixture_meV_per_atom": 50}, "notes_on_the_results": {"notes": ["Through its 6 P, Mn shares faces with 2 Ni, edges with 2 Mn and 4 Ni, and corners with 8 Mn (Mn–P–Mn 124 to 135°) and 4 Ni. Through its 6 P, Ni shares faces with 2 Mn, edges with 4 Mn and 2 Ni, and corners with 4 Mn and 8 Ni (Ni–P–Ni 124 to 135°).", "The formation energy is relative to antiferromagnetic δ-Mn (lower in r²SCAN than its usual form), ferromagnetic fcc Ni and black P (measured enthalpies usually start from red P or else from white P, which lies higher).", "The NiP₂ in the mixture lies 20 meV per atom below a measured form, which is in space group C2/c (COD 1526196).", "Another structure of this formula, one from the Materials Project in space group Pmc2_1, lies 3 meV per atom above the crystal, which counts as a tie, and has nearly the same volume."]}, "run_times": {"relaxation_and_ground_state": ["The learned potential PET-OMat, first guess at the structure, which DFT may not use (8 atoms): 9 s on 4 vCPUs (Intel Xeon).", "r²SCAN single point, 12 runs (8 atoms): from 11 s (90 k-points, spin-polarised) to 61 s (432 k-points, spin-polarised, light settings) on 4 vCPUs (Intel Xeon), summing to 6.8 min.", "r²SCAN single point, 25 runs (spin-polarised): from 6 s (8 atoms, 450 k-points, light settings) to 35 s (16 atoms, 462 k-points) on 16 vCPUs, summing to 5.2 min.", "r²SCAN relaxation, 6 runs (spin-polarised): from 16 s (8 atoms, 400 k-points, 8 steps) to 48 s (16 atoms, 216 k-points, 6 steps) on 16 vCPUs, summing to 3.0 min.", "r²SCAN single point with band energies (8 atoms, 924 k-points, bands at 572 k-points, spin-polarised): 23 s on 16 vCPUs (AMD EPYC).", "Together these used 2.7 vCPU-hours."]}}